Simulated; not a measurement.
{"formula": "TaNbV2O6", "space_group": "R3", "property": "dielectric response", "method": {"name": "r²SCAN+U (U = 1 eV on V) finite displacements for the vibrations and the Born charges, by forces and Berry phases, and HSE06 perturbation theory for the electronic permittivity, at 0 K, in its magnetic order and averaged over that order's domains", "program": "dft", "known_error": "In our tests of this method on magnetic insulators in which HSE06 gave a value, most of them with a U, the electronic permittivity was typically 5% from the measured one (12 crystals, whose mean errors reached 10%), and the static one typically 7% (15, many measured at room temperature, whose mean errors reached 21%), but no tested crystal had a moment on a 4d or 5d metal."}, "notes": ["Perturbation theory here doesn't take r²SCAN with spin, so the electronic permittivity is HSE06's, on the same structure.", "The indices and the reflectance, at normal incidence, hold well below the gap and above the vibrations, and the polarisability is by Clausius and Mossotti's relation. A single permittivity is a mean over directions, and the single index and the reflectance follow from the mean electronic permittivity. The principal indices are listed lowest first, and the birefringence is their spread.", "Tensors have x along a and y in the plane of a and b, and a Born tensor is that of the atom at its site's listed position, with a row for each direction of the field. An element's sites are numbered in the structure's order.", "The listed frequencies are harmonic, at Γ and transverse, with each degenerate set given once. Stability away from Γ wasn't calculated.", "The static permittivity is for a cell that keeps its shape, so it leaves out any part from a piezoelectric strain.", "The values leave out spin–orbit coupling.", "The remaining notes are on the crystal's structure and ground state.", "r²SCAN+U can choose the wrong magnetic order, or give one to a crystal that really has none."], "caution": "Some of these results are doubtful; see the notes after them.", "structure": {"cell": {"a": 5.176, "c": 14.615}, "sites": [["Ta", "3a", 0, 0, 0], ["Nb", "3a", 0, 0, 0.4988], ["V", "3a", 0, 0, 0.3107], ["V", "3a", 0, 0, 0.8094], ["O", "9b", 0.0199, 0.3349, 0.069], ["O", "9b", 0.0344, 0.6759, 0.5749]], "relaxed_in": "r²SCAN+U (U = 1 eV on V)", "starting_structure": "a calculated one from the Alexandria database"}, "values": {"static_permittivity": 18.6, "electronic_permittivity": 7.67, "ionic_permittivity": 10.9, "refractive_index": 2.77, "principal_refractive_indices": [2.739, 2.739, 2.829], "birefringence": 0.09, "reflectance_below_the_gap": 0.22, "electronic_polarisability_Å3_per_formula_unit": 18.6, "static_permittivity_tensor": [[18.9, 0, 0], [0, 18.9, 0], [0, 0, 17.9]], "electronic_permittivity_tensor": [[7.5, 0, 0], [0, 7.5, 0], [0, 0, 8.0]], "born_charges_e": [{"site": "Ta", "mean": 8.23, "tensor": [[8.16, 1.14, 0], [-1.14, 8.16, 0], [0, 0, 8.39]]}, {"site": "Nb", "mean": 3.68, "tensor": [[3.73, 0.03, 0], [-0.03, 3.73, 0], [0, 0, 3.56]]}, {"site": "V1", "mean": 1.21, "tensor": [[0.88, -0.09, 0], [0.09, 0.88, 0], [0, 0, 1.88]]}, {"site": "V2", "mean": 1.42, "tensor": [[1.59, 0.15, 0], [-0.15, 1.59, 0], [0, 0, 1.07]]}, {"site": "O1", "mean": -2.36, "tensor": [[-1.93, 0.54, 0.85], [0.47, -3.12, -0.79], [0.91, -1.27, -2.02]]}, {"site": "O2", "mean": -2.49, "tensor": [[-2.54, -0.33, -0.35], [0.56, -1.99, 1.19], [-0.47, 0.91, -2.95]]}], "infrared_active_frequencies_cm-1": [159, 177, 220, 223, 264, 284, 305, 322, 351, 355, 433, 451, 461, 493, 519, 534, 610, 657], "permittivity_that_each_adds": [3.36, 0.63, 0.08, 0.23, 0.05, 0.55, 0.52, 0.07, 0.49, 0.01, 0.74, 0.26, 1.53, 1.32, 0.21, 0.37, 0.41, 0.03], "other_optical_frequencies_cm-1": [], "highest_polar_longitudinal_frequency_cm-1": 677}, "ground_state": {"method": "r²SCAN+U", "program": "dft", "energy_above_hull_meV_per_atom": 92, "magnetic_order": "antiferromagnetic"}, "notes_on_the_results": {"notes": ["Of the 10.9 that the ions add to the mean permittivity, 3.36 comes from the vibration at 159 cm⁻¹ (kinetic energy 35% Ta, 28% V, 23% Nb and 14% O), 1.53 from that at 461 cm⁻¹ (89% O) and 1.32 from that at 493 cm⁻¹ (93% O). The polar vibrations' mean frequency, weighted by what each adds and taken over inverse squares, is 234 cm⁻¹.", "The lowest optical vibration's kinetic energy is 35% Ta, 28% V, 23% Nb and 14% O, and the highest one's 100% O.", "Where the gap without exact exchange is narrow or closed, as it is here, HSE06's electronic permittivity can be far off.", "For comparison, the crystal was relaxed again and calculated wholly in PBEsol, with a U of 3.5 eV on Nb and 2.4 eV on V. Its volume there is 0.1% larger. Its gap on the k-mesh is then 1.28 eV. That gives a mean electronic permittivity of 8.08 and a static one of 17.7, with the lowest vibration at 164 cm⁻¹. That relaxation, and any run in PBEsol with phonons or Berry phases, count in this record's times, but not in its values.", "The remaining notes are on the crystal's structure and ground state.", "In its magnetic order, a distortion strains the crystal by up to 1.5% and shifts atoms by up to 0.05 Å, which is averaged out in the structure that is given.", "The crystal has moments on Nb, which has no U, and in our tests on such compounds the gap in r²SCAN+U was typically a third of HSE06's."]}, "run_times": {"this_property": ["r²SCAN+U finite-difference Γ-point phonons with their ground state (20 atoms, 168 k-points, spin-polarised): 50 min on 16 vCPUs (Intel Xeon).", "r²SCAN+U single point with Berry-phase polarisation, 61 runs (20 atoms, 196 k-points, spin-polarised): 43 s to 2.5 min each on 16 vCPUs (Intel Xeon), summing to 95 min.", "HSE06 single point (20 atoms, 48 k-points, spin-polarised): 19 min on 16 vCPUs (Intel Xeon).", "HSE06 DFPT permittivity and Born charges with their ground state (20 atoms, 48 k-points, further k-points of its own for the field's response, spin-polarised): 38 min on 32 vCPUs (Intel Xeon).", "PBEsol+U single point, 4 runs (20 atoms, spin-polarised): from 17 s (24 k-points, light settings) to 32 s (48 k-points) on 4 vCPUs (AMD EPYC), summing to 91 s.", "PBEsol+U single point (20 atoms, 196 k-points, spin-polarised): 47 s on 16 vCPUs (AMD EPYC).", "PBEsol+U search for the lowest filling of the orbitals, 2 runs (20 atoms, 18 k-points, spin-polarised, light settings): 15 to 76 s each on 4 vCPUs (AMD EPYC).", "PBEsol+U relaxation (20 atoms, 48 k-points, spin-polarised, 7 steps): 23 s on 16 vCPUs (AMD EPYC).", "PBEsol+U single point with band energies, 3 runs (20 atoms, 196 k-points, spin-polarised): from 43 s (bands at 30 k-points) to 56 s (bands at 146 k-points) on 16 vCPUs (AMD EPYC), summing to 2.5 min.", "PBEsol+U DFPT Γ-point phonons, permittivity and Born charges with their ground state (20 atoms, 108 k-points, further k-points of its own for the field's response, spin-polarised): 24 min on 16 vCPUs (Intel Xeon).", "Together these used 71 vCPU-hours."]}}